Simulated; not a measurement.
{"formula": "Rb2Si2S5", "space_group": "C2/c", "property": "relaxed structure and formation energy", "method": {"name": "r²SCAN+rVV10", "program": "dft", "known_error": "On compounds with a large volume per atom in our tests, it missed measured formation enthalpies by 0.06 eV per atom and volumes by 1.7% on average. Its competing phases and elements may have used any of our builds. Put on one zero, their energies agreed within 0.13 meV per atom in nine of ten, but about one magnetic run in fifty ended in another state."}, "notes": ["A learned potential took the relaxation's first steps, and DFT finished it. No distortion of lower symmetry was looked for, except any that an order of spins or orbitals brings, so the crystal may be unstable against one.", "The hull is built from a list of measured and predicted phases of these elements, in the same method. Most of those were relaxed by a learned potential and then loosely by DFT, which in a few left the potential's cell as it was.", "A label such as Rb1 counts that element's sites, in the structure's order.", "The formation energy is relative to bcc Rb, diamond Si and orthorhombic S₈.", "Our list of phases has no other structure of this formula, so none was compared.", "The gap in r²SCAN+rVV10 is typically 20 to 30% too narrow, by our tests."], "values": {"formation_energy_eV_per_atom": -1.181, "energy_above_hull_meV_per_atom": 0, "cohesive_energy_eV_per_atom": 4.14, "band_gap_eV": 3.71, "gap_is_direct": true, "least_direct_gap_eV": 3.71, "density_g_per_cm3": 2.62, "volume_Å3_per_atom": 27.3, "magnetic_order": "none", "dimensions_of_bonding": 3, "is_polar": false, "nearest_neighbours_Å": {"Si–S": 2.03, "Rb–S": 3.26}, "neighbours": {"Rb1 and Rb2": "9 S at 3.26 to 3.96 Å and 1 Si at 3.75 to 3.80 Å", "Si1 and Si2": "4 S at 2.03 to 2.17 Å [SiS₄ tetrahedron, angles 106 to 112°]", "S1": "2 Si at 2.16 Å (110° apart) and 2 Rb at 3.58 Å", "S2": "2 Si at 2.16 Å (107° apart) and 4 Rb (2 at 3.58 and 2 at 3.83 Å)", "S3 and S5": "2 Si at 2.15 to 2.17 Å (108 to 111° apart) and 3 Rb at 3.28 to 3.96 Å", "S4": "1 Si at 2.03 Å and 5 Rb at 3.26 to 3.74 Å", "S6": "1 Si at 2.03 Å and 4 Rb at 3.28 to 3.67 Å"}, "shortest_distances_of_other_pairs_Å": {"Si–Si": 3.48}, "lowest_mixture_of_other_formulas": [{"formula": "Rb2SiS3", "space_group": "C2/m", "share_of_atoms": 0.667, "formation_energy_eV_per_atom": -1.32, "structure_is_from": "the Materials Project"}, {"formula": "SiS2", "space_group": "P2_1/c", "share_of_atoms": 0.333, "formation_energy_eV_per_atom": -0.753, "structure_is_from": "the Materials Project"}], "energy_above_that_mixture_meV_per_atom": -49}, "structure": {"cell": {"a": 15.058, "b": 15.126, "c": 9.01, "beta": 106.72}, "sites": [["Rb", "8f", 0.1345, 0.071, 0.1381], ["Rb", "8f", 0.1547, 0.3635, 0.3743], ["Si", "8f", 0.0646, 0.2054, 0.6181], ["Si", "8f", 0.1057, 0.3718, 0.9005], ["S", "4e", 0, 0.5464, 0.25], ["S", "4e", 0, 0.8797, 0.25], ["S", "8f", 0.0423, 0.2856, 0.0324], ["S", "8f", 0.117, 0.1298, 0.4764], ["S", "8f", 0.1699, 0.2876, 0.7649], ["S", "8f", 0.2046, 0.4454, 0.0505]], "relaxed_in": "r²SCAN+rVV10", "before_relaxation": {"source": "a calculated one from the Materials Cloud three-dimensional crystals database, as copied in the data set Massive Atomic Diversity", "space_group": "C2/c", "cell": {"a": 15.243, "b": 15.235, "c": 8.984, "beta": 103.51}, "sites": [["Rb", "8f", 0.1322, 0.0773, 0.1249], ["Rb", "8f", 0.1568, 0.366, 0.3681], ["Si", "8f", 0.0653, 0.2036, 0.6143], ["Si", "8f", 0.1006, 0.3683, 0.8937], ["S", "4e", 0, 0.5501, 0.25], ["S", "4e", 0, 0.8807, 0.25], ["S", "8f", 0.0368, 0.2834, 0.0321], ["S", "8f", 0.1213, 0.1262, 0.4753], ["S", "8f", 0.1662, 0.285, 0.7559], ["S", "8f", 0.1958, 0.4424, 0.0363]]}}, "notes_on_the_results": {"notes": ["Its formula gives only the ratio of its atoms. Judged by their distances, some form Si4S10 groups.", "Through its 4 S, each Si shares corners with 3 Si (Si–S–Si 107 to 111°). That count leaves out Rb.", "The SiS₂ in the mixture lies 7 meV per atom below a measured form, which is in space group Ibam (COD 1010272).", "The relaxed crystal is itself among the listed phases, one built by analogy with a form of K₂Si₂S₅.", "No moments survive from a start with parallel spins.", "The band gap is direct, at Γ."]}, "run_times": {"relaxation_and_ground_state": ["The learned potential PET-MAD, first guess at the structure, which DFT may not use (36 atoms): 19 s on 4 vCPUs (AMD EPYC).", "r²SCAN+rVV10 single point, 2 runs (36 atoms): 14 s (48 k-points) and 17 s (12 k-points, spin-polarised) on 16 vCPUs (AMD EPYC).", "r²SCAN+rVV10 relaxation (36 atoms, 12 k-points, 6 steps): 20 s on 16 vCPUs (AMD EPYC).", "r²SCAN+rVV10 single point with band energies, 2 runs (36 atoms, 12 k-points): 14 s (bands at 6 k-points) and 33 s (bands at 48 k-points) on 16 vCPUs (AMD EPYC).", "Together these used 27 vCPU-minutes."]}}